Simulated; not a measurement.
{"series": "Al(CH3CH(CH2)CH3)2(EtCp)* → Al(CH3CH(CH2)CH3)(EtCp)* + CH3CH(CH2)CH3* (CH3CH(CH2)CH3 is isobutyl, C4H9) (EtCp is ethylcyclopentadienyl, C7H9), on the clean faces of conductors", "what_changes": "the face", "about": "These values are gathered from the members' own records, and the series may have further members that aren't given here. A pair of members is compared in the methods that have both. The methods disagree on it if two put it in opposite orders, each by more than any stated margin, and it's otherwise too close to tell if one is within that margin. Signs are counted likewise. A percentage is null where the mean size is within the margin. Agreement between methods doesn't show that they're right.", "quantities": [{"quantity": "the reaction's energy, in eV", "methods_and_checks": ["Plane-wave PAW DFT. rev-vdW-DF2 made the structures and vibrations, from starts that learned potentials proposed, and r²SCAN+rVV10, optB88-vdW and RPBE are single points on those structures. optB88-vdW is close kin to rev-vdW-DF2, so their agreement shows little, and RPBE has no dispersion, so it binds large fragments too weakly. A star marks what is adsorbed. Each fragment is alone in its cell on a clean face, where a film that grows is crowded and rough. Energies are electronic, with no zero-point energy unless they say so. Against 9 binding energies of H, O and small molecules on Ru, Rh and Ir, derived from measurements, the mean absolute error was 0.33 eV (29% of the mean size) in rev-vdW-DF2, 0.49 (43%) in r²SCAN+rVV10, 0.33 (29%) in optB88-vdW and 0.29 (25%) in RPBE. In rev-vdW-DF2, all of them were too strong. RPBE's error is mostly that of NH₃ and two alkanes, which it binds too weakly or not at all. In rev-vdW-DF2, 7 differences between them of over 0.2 eV (0.61 on average) were 25% off, and 100% had the right sign. So rev-vdW-DF2 missed our pass mark (0.2 eV and 25%, with differences under 50% off and 85% right in sign). Trends between faces are barely tested. No measured case had a halogen, a precursor or a large ligand, or was on Mo or a compound. In all 26 whole reactions that were checked against tabulated enthalpies (of metal halides, carbonyls and RuO₄), all four methods put the way from the gaseous precursor to the film too far uphill, by a mean 1.6 to 1.9 eV a molecule (47% to 57% of the mean size). Their spread doesn't show this error, and how it's shared among the steps is unknown."], "members": [{"member": "CoAl(110)", "note": "Al(CH3CH(CH2)CH3)2(EtCp)* has a ring that lies on the slab, and holds its Al by only one carbon, so it's well on the way to splitting. Al(CH3CH(CH2)CH3)(EtCp)* had the program's warning on its electronic state: unconfirmed nonmagnetic state. Al(CH3CH(CH2)CH3)(EtCp)* has a ring that lies on the slab, and holds its Al by only one carbon, so it's well on the way to splitting.", "rev-vdW-DF2": -0.36, "r²SCAN+rVV10": -0.37, "optB88-vdW": -0.3, "RPBE": -0.82}, {"member": "IrAl(110)", "note": "Al(CH3CH(CH2)CH3)2(EtCp)* has a ring that lies on the slab, and holds its Al by only one carbon, so it's well on the way to splitting. Al(CH3CH(CH2)CH3)(EtCp)* has a ring that lies on the slab, and holds its Al by only one carbon, so it's well on the way to splitting.", "rev-vdW-DF2": -0.43, "r²SCAN+rVV10": -0.41, "optB88-vdW": -0.42, "RPBE": -0.74}, {"member": "NiAl(100)", "note": "Al(CH3CH(CH2)CH3)2(EtCp)* is 0.44 eV higher in rev-vdW-DF2 in the lowest pose found with no bond past the usual limit. Al(CH3CH(CH2)CH3)2(EtCp)* has a ring that lies on the slab, and holds its Al by only one carbon, so it's well on the way to splitting. Al(CH3CH(CH2)CH3)(EtCp)* has a ring that lies on the slab, and holds its Al by only one carbon, so it's well on the way to splitting.", "rev-vdW-DF2": -0.6, "r²SCAN+rVV10": -0.55, "optB88-vdW": -0.57, "RPBE": -0.87}, {"member": "NiAl(110)", "rev-vdW-DF2": -0.31, "r²SCAN+rVV10": -0.43, "optB88-vdW": -0.2, "RPBE": -0.38}, {"member": "Ni₂Al₃(10-11)", "note": "Al(CH3CH(CH2)CH3)2(EtCp)* has a ring that lies on the slab, and holds its Al by only one carbon, so it's well on the way to splitting. Al(CH3CH(CH2)CH3)(EtCp)* has a ring that lies on the slab, and holds its Al by only one carbon, so it's well on the way to splitting.", "rev-vdW-DF2": -0.45, "r²SCAN+rVV10": -0.35, "optB88-vdW": -0.45, "RPBE": -0.57}, {"member": "RuAl(100)", "note": "Al(CH3CH(CH2)CH3)2(EtCp)* has a ring that lies on the slab, and holds its Al by only one carbon, so it's well on the way to splitting.", "rev-vdW-DF2": -0.02, "r²SCAN+rVV10": 0.03, "optB88-vdW": 0.02, "RPBE": -0.12}, {"member": "RuAl(110)", "note": "Al(CH3CH(CH2)CH3)2(EtCp)* has a ring that lies on the slab, and holds its Al by only one carbon, so it's well on the way to splitting. Al(CH3CH(CH2)CH3)(EtCp)* has a ring that lies on the slab, and holds its Al by only one carbon, so it's well on the way to splitting.", "rev-vdW-DF2": -0.29, "r²SCAN+rVV10": -0.25, "optB88-vdW": -0.16, "RPBE": -0.49}], "agreement": {"margin": 0.05, "all methods but RPBE": {"on_each_member's_sign": {"agree": 6, "disagree": 0, "too_close_to_tell": 1}, "on_each_pair's_order": {"agree": 14, "disagree": 2, "too_close_to_tell": 5}}, "all methods": {"on_each_member's_sign": {"agree": 6, "disagree": 0, "too_close_to_tell": 1}, "on_each_pair's_order": {"agree": 13, "disagree": 5, "too_close_to_tell": 3}}, "r²SCAN+rVV10 against rev-vdW-DF2": {"on_each_member's_sign": {"agree": 6, "disagree": 0, "too_close_to_tell": 1}, "on_each_pair's_order": {"agree": 14, "disagree": 1, "too_close_to_tell": 6}, "mean_difference": 0.0186, "mean_absolute_difference_as_percent_of_the_mean_size": 15.9, "mean_absolute_difference_in_changes_between_members_as_percent_of_their_mean_size": 37.2}, "optB88-vdW against rev-vdW-DF2": {"on_each_member's_sign": {"agree": 6, "disagree": 0, "too_close_to_tell": 1}, "on_each_pair's_order": {"agree": 18, "disagree": 0, "too_close_to_tell": 3}, "mean_difference": 0.0543, "mean_absolute_difference_as_percent_of_the_mean_size": 15.4, "mean_absolute_difference_in_changes_between_members_as_percent_of_their_mean_size": 28.4}, "RPBE against rev-vdW-DF2": {"on_each_member's_sign": {"agree": 6, "disagree": 0, "too_close_to_tell": 1}, "on_each_pair's_order": {"agree": 15, "disagree": 2, "too_close_to_tell": 4}, "mean_difference": -0.219, "mean_absolute_difference_as_percent_of_the_mean_size": 62.2, "mean_absolute_difference_in_changes_between_members_as_percent_of_their_mean_size": 79.8}}}, {"quantity": "the barrier, as the rise from the reactants to the highest of them, the top and the products, in eV", "methods_and_checks": ["Plane-wave PAW DFT. rev-vdW-DF2 made the structures and vibrations, from starts that learned potentials proposed, and r²SCAN+rVV10, optB88-vdW and RPBE are single points on those structures. optB88-vdW is close kin to rev-vdW-DF2, so their agreement shows little, and RPBE has no dispersion, so it binds large fragments too weakly. A star marks what is adsorbed. Each fragment is alone in its cell on a clean face, where a film that grows is crowded and rough. Energies are electronic, with no zero-point energy unless they say so. Against 15 barriers of small molecules on Ru, Rh, Ir and NiAl, derived from measurements (three are those of functionals that match molecular beams, one of them RPBE), the mean absolute error was 0.41 eV (46% of the mean size) in rev-vdW-DF2, 0.50 (55%) in r²SCAN+rVV10, 0.35 (39%) in optB88-vdW and 0.16 (18%) in RPBE. On average rev-vdW-DF2 put the 7 from the gas 0.56 eV (77%) too low, the 5 splittings on the surface 0.29 eV (31%) too low and the 3 recombinations 0.28 eV (22%) too high. In rev-vdW-DF2, 29 differences between them of over 0.2 eV (0.87 on average) were 58% off, and 86% had the right sign. So rev-vdW-DF2 missed our pass mark (0.2 eV and 25%, with differences under 50% off and 85% right in sign). RPBE met it. Trends between faces are barely tested. No measured case had a halogen, a precursor or a large ligand, or was on Mo or a silicide. In all 26 whole reactions that were checked against tabulated enthalpies (of metal halides, carbonyls and RuO₄), all four methods put the way from the gaseous precursor to the film too far uphill, by a mean 1.6 to 1.9 eV a molecule (47% to 57% of the mean size). Their spread doesn't show this error, and how it's shared among the steps is unknown."], "members": [{"member": "CoAl(110)", "note": "Al(CH3CH(CH2)CH3)2(EtCp)* has a ring that lies on the slab, and holds its Al by only one carbon, so it's well on the way to splitting. Al(CH3CH(CH2)CH3)(EtCp)* had the program's warning on its electronic state: unconfirmed nonmagnetic state. Al(CH3CH(CH2)CH3)(EtCp)* has a ring that lies on the slab, and holds its Al by only one carbon, so it's well on the way to splitting.", "rev-vdW-DF2": 0.16, "r²SCAN+rVV10": 0.18, "optB88-vdW": 0.18, "RPBE": 0.11}, {"member": "IrAl(110)", "note": "On the lowest proposed path DFT couldn't converge this step's saddle, so the barrier is only an estimate, which may be too high or too low. Al(CH3CH(CH2)CH3)2(EtCp)* has a ring that lies on the slab, and holds its Al by only one carbon, so it's well on the way to splitting. Al(CH3CH(CH2)CH3)(EtCp)* has a ring that lies on the slab, and holds its Al by only one carbon, so it's well on the way to splitting.", "RPBE": 0.45}, {"member": "NiAl(100)", "note": "In DFT a rough band between a minimum of the reactants and one of the products showed no saddle above both, so the top is the highest minimum on it. Al(CH3CH(CH2)CH3)2(EtCp)* is 0.44 eV higher in rev-vdW-DF2 in the lowest pose found with no bond past the usual limit. Al(CH3CH(CH2)CH3)2(EtCp)* has a ring that lies on the slab, and holds its Al by only one carbon, so it's well on the way to splitting. Al(CH3CH(CH2)CH3)(EtCp)* has a ring that lies on the slab, and holds its Al by only one carbon, so it's well on the way to splitting.", "rev-vdW-DF2": 0.07, "r²SCAN+rVV10": 0.06, "optB88-vdW": 0.08, "RPBE": 0.05}, {"member": "NiAl(110)", "rev-vdW-DF2": 0.16, "r²SCAN+rVV10": 0.11, "optB88-vdW": 0.19, "RPBE": 0.24}, {"member": "Ni₂Al₃(10-11)", "note": "Al(CH3CH(CH2)CH3)2(EtCp)* has a ring that lies on the slab, and holds its Al by only one carbon, so it's well on the way to splitting. Al(CH3CH(CH2)CH3)(EtCp)* has a ring that lies on the slab, and holds its Al by only one carbon, so it's well on the way to splitting. ", "r²SCAN+rVV10": 0.59, "optB88-vdW": 0.67, "RPBE": 0.62}, {"member": "RuAl(100)", "note": "Al(CH3CH(CH2)CH3)2(EtCp)* has a ring that lies on the slab, and holds its Al by only one carbon, so it's well on the way to splitting.", "rev-vdW-DF2": 0.44, "r²SCAN+rVV10": 0.41, "optB88-vdW": 0.48, "RPBE": 0.61}, {"member": "RuAl(110)", "note": "Al(CH3CH(CH2)CH3)2(EtCp)* has a ring that lies on the slab, and holds its Al by only one carbon, so it's well on the way to splitting. Al(CH3CH(CH2)CH3)(EtCp)* has a ring that lies on the slab, and holds its Al by only one carbon, so it's well on the way to splitting.", "rev-vdW-DF2": 0.27, "r²SCAN+rVV10": 0.37, "optB88-vdW": 0.3, "RPBE": 0.14}]}]}